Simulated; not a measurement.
{"step": "Al(acac)(CH3)* → Al(CH3)* + acac*", "abbreviations": {"acac": "acetylacetonate, C5H7O2"}, "face": "Mo(321)", "about": "Part of a network of reactions for the thermal atomic layer deposition of Mo on itself. The slab was cut from the crystal at rev-vdW-DF2's lattice (a = 3.149 Å), and is 8.2 Å thick, with its lowest 45% of atoms held. It has narrow (110) terraces, between close-packed steps. In rev-vdW-DF2's tests of this slab with Cl, CO and an adatom, a finer k-mesh than the energies' moved an energy of adsorption by up to 0.02 eV (0.9%), a wider cell (where the site was the same) by 0.010 eV (0.5%), and more held layers by 0.007 eV (0.4%), where the percentages are of those energies' mean size.", "method": "Plane-wave PAW DFT in our DFT code. rev-vdW-DF2 made the structures and vibrations, from starts that learned potentials proposed, and r²SCAN+rVV10, optB88-vdW and RPBE are single points on those structures. optB88-vdW is close kin to rev-vdW-DF2, so their agreement shows little, and RPBE has no dispersion, so it binds large fragments too weakly. A star marks what is adsorbed. Each fragment is alone in its cell on a clean face, where a film that grows is crowded and rough. Energies are electronic, with no zero-point energy unless they say so. The slab is Mo66, with its lowest 30 atoms held, in a cell of 1.11 nm² by 25 Å, with a dipole correction. Its k-mesh is 2×2 shifted for structures and 3×3 for energies, which are extrapolated from a Gaussian smearing of 0.2 eV. Each energy had a search for lower electronic states. rev-vdW-DF2's also tested for a magnet, and the other methods have spin only where it found one. Wavenumbers are with the slab held still, so by the reduced mass the stretch of a bond to one of its atoms is too low, by up to about half where that atom is much the lighter. Reactants and products are each at their lowest found, and apart, from runs that aren't among those timed here. Atoms count as bonded within 1.22 times the sum of their covalent radii plus 0.1 Å, and hollows of different stacking aren't told apart.", "search": "The learned potential PET-MAD began 32 scans, and refined the lowest, which it also tried at 24 other places. Another learned potential climbed from 32 copies of the lowest tops. DFT tried 3 of the lowest paths, and a lower one may exist. Moves between sites and conformers are taken to be faster than the step. One calculator jumped between all these structures, which is the likely cause of any warning on its trajectory's energy.", "known_errors": ["Against 15 barriers of small molecules on Ru, Rh, Ir and NiAl, derived from measurements (three are those of functionals that match molecular beams, one of them RPBE), the mean absolute error was 0.41 eV (46% of the mean size) in rev-vdW-DF2, 0.50 (55%) in r²SCAN+rVV10, 0.35 (39%) in optB88-vdW and 0.16 (18%) in RPBE. On average rev-vdW-DF2 put the 7 from the gas 0.56 eV (77%) too low, the 5 splittings on the surface 0.29 eV (31%) too low and the 3 recombinations 0.28 eV (22%) too high. In rev-vdW-DF2, 29 differences between them of over 0.2 eV (0.87 on average) were 58% off, and 86% had the right sign. So rev-vdW-DF2 missed our pass mark (0.2 eV and 25%, with differences under 50% off and 85% right in sign). RPBE met it. Trends between faces are barely tested. No measured case had a halogen, a precursor or a large ligand, or was on Mo or a silicide.", "In all 26 whole reactions that were checked against tabulated enthalpies (of metal halides, carbonyls and RuO₄), all four methods put the way from the gaseous precursor to the film too far uphill, by a mean 1.6 to 1.9 eV a molecule (47% to 57% of the mean size). Their spread doesn't show this error, and how it's shared among the steps is unknown.", "A random 162 steps were searched again on PET-MAD alone, about three times as hard and from another seed. In rev-vdW-DF2 its top was over 0.1 eV lower (about 14% of a typical barrier) in 24, and that much higher in 11. Only 10 of the lower ones were converged saddles that lead to the products, and those were at most 0.5 eV lower.", "As a test of the program alone, VASP made r²SCAN+rVV10 single points on the same structures for 1099 steps of smaller fragments without spin. Its barriers differed from our DFT code's by a mean 0.004 eV (0.6% of their mean size), and by at most 0.03."], "outcome": "The top is a saddle that was converged on DFT's forces, with a negative curvature along its mode. DFT relaxations from its two sides gave the structures before and after it. Those could stop at 0.05 eV/Å, so either may be a shelf and no true minimum.", "top_above_the_reactants_eV": {"rev-vdW-DF2": 1.06, "r²SCAN+rVV10": 1.18, "optB88-vdW": 1.25, "RPBE": 1.45, "range": "0.39 eV, 32% of their mean size (0.19 eV without RPBE)"}, "reaction_energy_eV": {"rev-vdW-DF2": -0.25, "r²SCAN+rVV10": -0.3, "optB88-vdW": -0.08, "RPBE": -0.11, "range": "0.22 eV, 119% of their mean size (0.22 eV without RPBE)", "signs": "agree"}, "rates": {"about": "By transition-state theory, at kT/h over the highest in free energy of the top and the two sides, with no tunnelling, diffusion or count of equivalent paths. Where two fragments meet, a constant is per site, and is to be multiplied by both coverages. The adsorbate's atoms vibrate harmonically on a rigid slab, with imaginary modes and those under 50 cm⁻¹ raised to that, which understates the entropy of what is loosely bound.", "°C": [200, 300, 400], "forward": {"rev-vdW-DF2_zero_point_change_to_the_top_eV": -0.1, "rev-vdW-DF2_prefactor_over_the_top_at_300_°C_per_s": "9.3e+12", "log10_rate_constant_per_s": {"rev-vdW-DF2": [2.6, 4.5, 5.8], "r²SCAN+rVV10": [1.4, 3.5, 4.9], "optB88-vdW": [0.7, 2.9, 4.4], "RPBE": [-1.5, 1.1, 2.9], "range": [4.1, 3.4, 2.9], "range_without_RPBE": [1.9, 1.6, 1.4]}}, "backward": {"rev-vdW-DF2_zero_point_change_to_the_top_eV": -0.05, "rev-vdW-DF2_prefactor_over_the_top_at_300_°C_per_s": "1.8e+13", "log10_rate_constant_per_s": {"rev-vdW-DF2": [-0.2, 2.1, 3.8], "r²SCAN+rVV10": [-2.0, 0.7, 2.6], "optB88-vdW": [-0.4, 2.0, 3.7], "RPBE": [-2.9, 0.0, 2.0], "range": [2.7, 2.1, 1.8], "range_without_RPBE": [1.8, 1.4, 1.2]}}}, "in_rev-vdW-DF2": {"apart": {"Al(acac)(CH3)*": "Al to 4 Mo; C to 1 Mo (×2); C to 2 Mo; O to 1 Mo", "Al(CH3)*": "Al to 6 Mo; C to 1 Mo", "acac*": "C to 1 Mo; O to 2 Mo (×2); C to 2 Mo (×2)"}, "along_the_path": {"before": {"eV_against_the_top_on_the_structures_mesh": -0.17, "parting_Al1–O19_Å": 1.89, "bonded": "Al to 4 Mo; C to 1 Mo (×2); C to 2 Mo; O to 2 Mo; C to 3 Mo; H to 1 Mo; O to 1 Mo"}, "top": {"eV_against_the_top_on_the_structures_mesh": 0.0, "parting_Al1–O19_Å": 2.44, "bonded": "Al to 3 Mo; C to 1 Mo (×2); C to 2 Mo; O to 2 Mo (×2); C to 3 Mo"}, "after": {"eV_against_the_top_on_the_structures_mesh": -0.41, "parting_Al1–O19_Å": 3.58, "bonded": "Al to 6 Mo; C to 1 Mo (×2); H to 1 Mo; C to 3 Mo (×2); O to 1 Mo; O to 3 Mo"}}, "at_the_top": {"bonds_to_the_slab_Å": {"Al1–Mo(s)": [2.64, 2.76, 2.85], "C6–Mo(s)": [2.63], "C10–Mo(s)": [2.16, 2.52], "O11–Mo(s)": [2.05, 2.34], "C12–Mo(s)": [2.44, 2.46, 2.5], "C14–Mo(s)": [2.13], "O19–Mo(s)": [2.21, 2.37]}, "own_bonds_Å": {"Al1–C2": 1.97, "C6–C10": 1.52, "C10–O11": 1.41, "C10–C12": 1.52, "C12–C14": 1.49, "C14–C15": 1.5, "C14–O19": 1.41}, "bader_charge_e": -1.41, "bader_charges_e": {"Al1": 1.24, "C2": -0.71, "C6": -0.02, "C10": 0.23, "O11": -1.06, "C12": -0.34, "C14": 0.29, "C15": 0.04, "O19": -1.13}, "work_function_eV": {"clean": 4.45, "with_it": 4.03}, "d_band_centre_of_the_bonded_atoms_when_clean_eV": -0.2, "largest_move_of_a_slab_atom_Å": 0.13, "wavenumbers_cm-1": "101i 70 86 104 109 127 136 158 160 161 206 215 236 255 283 314 329 367 434 462 535 561 609 620 628 635 716 774 901 952 974 1000 1017 1025 1101 1145 1151 1179 1267 1335 1347 1357 1390 1391 1413 1424 1426 2553 2604 2897 2925 2929 2975 3008 3011 3016 3028", "structure_Å": "Al1 0.00 0.00 1.10; C2 0.22 0.06 3.06; H3 0.72 -0.86 3.40; H4 0.84 0.92 3.38; H5 -0.76 0.13 3.57; C6 -5.28 3.85 2.11; H7 -6.37 3.53 2.03; H8 -5.01 3.60 3.15; H9 -5.26 4.93 1.92; C10 -4.39 3.06 1.16; O11 -4.45 1.71 1.55; C12 -3.07 3.73 0.85; H13 -3.14 4.77 1.29; C14 -1.77 3.18 1.32; C15 -1.25 3.41 2.71; H16 -1.39 4.46 2.99; H17 -0.18 3.16 2.76; H18 -1.79 2.77 3.44; O19 -1.40 1.96 0.71; Mo(s) -0.13 -0.61 -1.46; Mo(s) 0.91 1.81 -0.76; Mo(s) -2.18 -1.48 0.02; Mo(s) -6.16 2.38 0.11; Mo(s) -4.11 3.14 -1.34; Mo(s) -4.12 0.35 0.06; Mo(s) -3.12 5.60 -0.72; Mo(s) -1.12 3.68 -0.64; Mo(s) -2.12 1.20 -1.41"}}, "run_times": ["a search for a fragment's poses with the learned potential PET-MAD (85 atoms): 656 s on 16 vCPUs (AMD EPYC).", "a search for a step's saddles with the learned potential PET-MAD (85 atoms): 1,758 s on 16 vCPUs (Intel Xeon).", "rev-vdW-DF2 search for a saddle and its ends in our DFT code, with the learned potential PET-MAD choosing the steps, 2 runs (85 atoms): 681 to 794 s each on 16 vCPUs (AMD EPYC, Intel Xeon).", "rev-vdW-DF2 relaxation of a slab in our DFT code (66 atoms): 29 s on 16 vCPUs (AMD EPYC).", "rev-vdW-DF2 single point on a slab in our DFT code, with a search for lower electronic states, 3 runs (66 to 85 atoms): 16 to 974 s each on 16 vCPUs (AMD EPYC, Intel Xeon).", "r²SCAN+rVV10 single point on a slab in our DFT code, with a search for lower electronic states, 2 runs (66 to 85 atoms): 117 to 230 s each on 16 vCPUs (AMD EPYC).", "optB88-vdW single point on a slab in our DFT code, with a search for lower electronic states, 2 runs (66 to 85 atoms): 36 to 121 s each on 16 vCPUs (AMD EPYC, Intel Xeon).", "RPBE single point on a slab in our DFT code, with a search for lower electronic states, 2 runs (66 to 85 atoms): 34 to 63 s each on 16 vCPUs (AMD EPYC).", "searches for saddles and their ends with a learned potential, and not DFT (85 atoms): 36 s on one shared H100.", "rev-vdW-DF2 force constants of an adsorbate by finite differences in our DFT code, 4 runs (85 atoms): 549 to 1,002 s each on 16 vCPUs (AMD EPYC, Intel Xeon)."]}